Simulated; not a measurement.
{"formula": "FeGa2(PO4)3", "space_group": "C2", "property": "lattice thermal conductivity", "of": {"temperature_K": 300}, "method": {"name": "the phonons' Boltzmann equation with three-phonon, four-phonon and isotope scattering but none by spins, and wave-like tunnelling between branches, on forces from r²SCAN+U", "program": "The DFT code, and phono3py 4.13, with our own scripts for the force constants, the four-phonon rates and the isotopes' scattering", "known_error": "In our test of r²SCAN near 300 K on 44 crystals that are bonded in three dimensions, it lay typically 13% above single crystals' measured values and 50% above polycrystals', and one in ten was off by a factor of 2. None of those was a metal or a magnet, or held hydrogen. Our first tests had four-phonon rates from the quartic constants alone. With this record's method, on r²SCAN's or r²SCAN+rVV10's forces from the DFT code, 68 crystals' conductivities near 300 K lay a median of 12% above their measured values, and missed them by a factor of 1.3 on average. Most of those have no molecular ion."}, "notes": ["The crystal is taken as perfectly ordered, and any mixing of its elements on one kind of site, as in a solid solution, would usually lower the conductivity, and greatly if their masses differ widely.", "The conductivity is a mean over directions, for the perfect lattice as it is at 0 K, whether or not that survives to this temperature.", "The force constants were fitted to the forces in 70 randomly displaced supercells, with Born charges found by perturbation theory with PBEsol+U, on the crystal as relaxed in that, with a U of 3.5 eV on Fe.", "The forces are those of the antiferromagnetic state that was calculated, at 0 K. Heat that the spins carry is left out, and so is their scattering of phonons. That scattering would lower the lattice's part, above all where the spins are disordered. In our test at 300 K, MnF₂, MnO and MnTe, and NiO and Fe₂O₃ with a U, came out at 0.7 to 1.4 times their measured conductivities, but Cr₂O₃ at 3.4 times.", "The strongest bonds set the cubic forces' share, which says little of a loosely held atom.", "The carriers' medians are weighted by the heat that each mode carries, and that of the free path needn't be the product of the other two. These medians follow whichever modes still carry the heat, so more scattering can raise them.", "Branches are counted from the lowest at each wavevector.", "The phonons' mesh has 450 wavevectors, and a listed mode's share of the heat is that of all its equivalent wavevectors together. The modes nearest Γ also stand for the longer waves that the mesh misses, so their shares, and those of the lowest frequencies, depend on the mesh.", "Tunnelling between branches is in the conductivity, and is left out of the shares of the heat and of the medians.", "An element's sites are numbered in the order in which the structure lists them.", "The heat capacity and the diffusivity too are the vibrations' alone.", "Wavevectors q are in the reciprocal axes of the conventional cell.", "The remaining notes are on the crystal's structure and ground state.", "In our tests on oxides, the gap in r²SCAN with a U missed measured ones by 0.5 eV on average, and was about as often too wide as too narrow.", "r²SCAN+U can choose the wrong magnetic order, or give one to a crystal that really has none."], "structure": {"cell": {"a": 8.647, "b": 4.902, "c": 11.158, "beta": 90.45}, "sites": [["Fe", "2a", 0, -0.0052, 0], ["Ga", "4c", 0.2304, 0.3174, 0.6643], ["P", "2b", 0, 0.0014, 0.5], ["P", "4c", 0.2273, 0.3177, 0.1705], ["O", "4c", 0.0491, 0.1829, 0.6058], ["O", "4c", 0.0701, 0.2051, 0.13], ["O", "4c", 0.1328, 0.816, 0.4596], ["O", "4c", 0.1599, 0.7906, 0.9345], ["O", "4c", 0.2081, 0.6635, 0.7203], ["O", "4c", 0.2055, 0.6178, 0.2061]], "relaxed_in": "r²SCAN+U (U = 2.5 eV on Fe)", "starting_structure": "a calculated one from the Materials Project"}, "values": {"conductivity_W_per_m_K": 3.5, "conductivity_by_axis_W_per_m_K": {"a": 3.0, "b": 3.0, "c": 4.6}, "isotopically_pure_conductivity_W_per_m_K": 3.5, "conductivity_in_100_nm_grains_W_per_m_K": 2.5, "conductivity_by_axis_within_one_100_nm_grain_W_per_m_K": {"a": 2.1, "b": 2.2, "c": 3.2}, "frequency_below_which_heat_is_carried_in_100_nm_grains_cm-1": {"50%": 60, "90%": 145}, "percent_of_heat_by_the_lowest_three_branches_in_100_nm_grains": 61, "lattice_thermal_diffusivity_mm2_per_s": 1.7, "isochoric_heat_capacity_MJ_per_m3_K": 2.03, "heat_carriers": {"median_free_path_nm": null, "median_speed_km_per_s": 2.4, "median_lifetime_ps": null, "percent_of_heat_capacity_that_carries_half_the_heat": null}, "frequency_below_which_heat_is_carried_cm-1": {"50%": 47, "90%": 122}, "percent_of_heat_by_frequency_cm-1": {"0 to 20": 4, "20 to 40": 32, "40 to 60": 26, "60 to 80": 16, "80 to 100": 8, "100 to 120": 4, "120 to 140": 3, "140 to 160": 2, "160 to 180": 1, "over 180": 4}, "percent_of_heat_by_branch": {"1": 19, "2": 27, "3": 24, "4": 7, "5": 7, "6": 3, "7 to 54": 13}, "modes_that_carry_the_most_heat": [{"branch": 3, "at": "q = (0, 0, 1/5)", "equivalent_wavevectors": 2, "frequency_cm-1": 30, "speed_km_per_s": 5.0, "lifetime_ps": null, "percent_of_heat": null}, {"branch": 2, "at": "q = (1/5, 0, 0)", "equivalent_wavevectors": 2, "frequency_cm-1": 23, "speed_km_per_s": 3.3, "lifetime_ps": null, "percent_of_heat": null}, {"branch": 3, "at": "q = (0, 1/9, 1/5)", "equivalent_wavevectors": 4, "frequency_cm-1": 44, "speed_km_per_s": 4.4, "lifetime_ps": null, "percent_of_heat": null}, {"branch": 2, "at": "q = (0, 0, 1/5)", "equivalent_wavevectors": 2, "frequency_cm-1": 19, "speed_km_per_s": 3.1, "lifetime_ps": null, "percent_of_heat": null}, {"branch": 2, "at": "q = (1/5, 1/9, 0)", "equivalent_wavevectors": 4, "frequency_cm-1": 33, "speed_km_per_s": 3.2, "lifetime_ps": null, "percent_of_heat": null}, {"branch": 2, "at": "q = (0, 1/9, 0)", "equivalent_wavevectors": 2, "frequency_cm-1": 23, "speed_km_per_s": 3.0, "lifetime_ps": null, "percent_of_heat": null}, {"branch": 2, "at": "q = (0, 1/9, 1/5)", "equivalent_wavevectors": 4, "frequency_cm-1": 26, "speed_km_per_s": 2.6, "lifetime_ps": null, "percent_of_heat": null}, {"branch": 3, "at": "q = (1/5, 0, 0)", "equivalent_wavevectors": 2, "frequency_cm-1": 30, "speed_km_per_s": 3.9, "lifetime_ps": null, "percent_of_heat": null}], "heat_capacity_weighted_anharmonic_linewidth_percent_of_frequency": 2.0, "cubic_forces_at_classical_thermal_displacements_percent_of_harmonic": 14, "four_phonon_percent_of_heat_carrying_phonons_scattering": 7, "tunnelling_percent_of_conductivity": 8}, "ground_state": {"method": "r²SCAN+U", "program": "dft", "energy_above_hull_meV_per_atom": 6, "magnetic_order": "antiferromagnetic"}, "notes_on_the_results": {"notes": ["The isotopes' scattering is by Tamura's formula, with each atom's density of modes from our own sum over 18,518 wavevectors, in place of phono3py's widths.", "The four-phonon rates are our own sum of the golden rule. Beside the quartic constants, their amplitude has the cubic ones in second order, which cancel much of the quartic term where stiff bonds swing.", "Resonances, which the three-phonon rates already count, are subtracted from the four-phonon ones, and a rate that then falls below zero is set to zero.", "In a piezoelectric crystal single modes' lifetimes are sensitive to the dynamical quadrupoles, which are left out. So the listed modes have no lifetimes or shares of the heat, and only the speed is given for the carriers.", "The conductivity would be 7% higher without four-phonon scattering, and 1% lower in the relaxation-time approximation.", "Our own correction for the longest sound waves, which phono3py's mesh samples poorly, gives 14% of the conductivity.", "The grains' walls are taken to scatter every phonon. The conductivity in grains includes 0.28 W/(m K) of tunnelling, which was calculated again with the walls' scattering added to the modes' widths. The values by axis within one grain include tunnelling.", "Tunnelling isn't calculated again for the mean values without four-phonon scattering and with one isotope of each element, but is held at 0.28 W/(m K).", "By the fitted force constants, the lowest optical mode at Γ is 50 cm⁻¹, with 48% of its kinetic energy on O, 26% on Ga, 16% on P (11% on P2) and 10% on Fe; and the lowest mode of the waves that double the cell, at q = (0, 0, 1/2), is 36 cm⁻¹, with 42% of its kinetic energy on O, 26% on Ga, 18% on P (14% on P2) and 14% on Fe. Under 40 cm⁻¹ the fit can be off by tens of cm⁻¹, and can hide a weak instability. A mode can be low because its atoms are heavy, so these shares needn't show which atom is held most loosely.", "A separate calculation of its harmonic spectrum, by frozen waves, found no imaginary mode at its own wavevectors."]}, "run_times": {"this_property": ["Drawing of randomly displaced supercells: 5 s on 4 vCPUs (Intel Xeon).", "r²SCAN+U single point, 74 runs (spin-polarised): from 12 s (108 atoms, 2 k-points) to 1.7 min (180 atoms, 6 k-points) on 16 vCPUs, summing to 42 min.", "PBEsol+U single point, 2 runs (36 atoms, spin-polarised): 10 s (25 k-points) and 31 s (96 k-points) on 16 vCPUs (AMD EPYC).", "PBEsol+U relaxation (36 atoms, 25 k-points, spin-polarised, 6 steps): 19 s on 16 vCPUs (AMD EPYC).", "PBEsol+U single point with band energies, 2 runs (36 atoms, 96 k-points, spin-polarised): 71 s (bands at 52 k-points) and 75 s (bands at 74 k-points) on 16 vCPUs (AMD EPYC).", "PBEsol+U DFPT permittivity and Born charges with their ground state (36 atoms, 36 k-points, further k-points of its own for the field's response, spin-polarised): 61 s on 16 vCPUs (AMD EPYC).", "phono3py and our own script, phonon Boltzmann transport with three-phonon scattering and randomly sampled four-phonon processes, after a fit of force constants to given forces (18 atoms, 450 three-phonon q-points): 26 min on 16 vCPUs (Intel Xeon).", "Together these used 19 vCPU-hours."]}}